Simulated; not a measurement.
{"reaction": "Ti(SMe)4 → Ti(SMe)3 + SMe", "what": "Loss of SMe from tetrakis(methanethiolato)titanium as a radical, in the gas", "ligands": {"SMe": "methanethiolato"}, "about": "Each species is calculated as one uncharged molecule in vacuum, in its lowest form found, whatever its form in a real solid, liquid or vapour. Molecules are chosen to fill series, and some have never been made.", "series": ["Loss of SMe from M(SMe)4 as a radical, in the gas", "Loss of X from TiX4 as a radical, in the gas", "Loss of SMe from Ti(SMe)Z3 as a radical, in the gas"], "method": {"program": "Our DFT code, in Gaussian basis sets, with all electrons and scalar relativity (X2C).", "structures": "Shapes, conformers and spins were searched with the learned potential OrbMol-v2. The lowest few of each spin were then relaxed in PBE0-D3(BJ), which also gave the harmonic vibrations. That used x2c-TZVPPall on C and H, and the energies' basis on other atoms.", "energies": "Single points on those structures, each with a search for lower electronic states, in x2c-TZVPPall (quadruple zeta from K on) with added diffuse functions, and with no counterpoise correction. Open shells are unrestricted, and so is a singlet where that lowers it. Each species has the spin that is lowest in ωB97M-V, which is the main method. ωB97M(2) is a double hybrid. Its second-order term can fail badly for a partly filled d shell, above all in the first row.", "CCSD(T)": "On restricted Hartree–Fock orbitals, in x2c-TZVPPall, plus MP2's change on going to x2c-QZVPPall with added diffuse functions. Hf to Hg instead have cc-pwCVTZ-PP and cc-pwCVQZ-PP, with core potentials. The valence is correlated, with any shells just under it, and the rest is frozen. It isn't extrapolated to a complete basis.", "ωB97M-V in PySCF": "A repeat in a second code, PySCF, on the same structures, in def2-TZVPPD, which has core potentials beyond Kr and otherwise no relativity.", "thermal_terms": "An ideal gas at 1 bar, of rigid rotors with PBE0-D3(BJ)'s unscaled harmonic vibrations. The entropy of modes under about 100 cm⁻¹ is damped by Grimme's formula. Only one conformer counts, so entropies and free energies of floppy molecules are rough. All the methods share these terms, and the spin–orbit shift.", "charges_and_bond_orders": "Intrinsic charges and spin populations come from our DFT code's own form of intrinsic atomic orbitals, and bond orders are Wiberg–Mayer indices in similar orbitals.", "spin_orbit_coupling": "Only degenerate radicals' first-order lowering is counted, from their PBE0 orbitals, or for a free atom from our DFT code's built-in PBE atom."}, "check_against_measurements": "This reaction counts as unchecked, as the check had too few cases like it. On 30 measured transition metals' bond enthalpies (nearly all to F, Cl or methyl, and none of them to Zr or Hf), ωB97M-V is off by a mean of 18 kJ/mol (4.8%), and passes the marks that were set beforehand.", "check_of_the_search": "Of 139 random reactions that were searched again, with 2.5 times the effort and other random starts, 0 of 263 species and 2 of 32 saddles came out over 4 kJ/mol lower. The largest fall in a barrier was 41 kJ/mol (13%). The reaction enthalpies moved by a mean of 0.1 kJ/mol (0.04%). That leaves out 1 whose repeat hadn't ended.", "doubts": ["Some of these results are doubtful; see the notes after them."], "products_less_reactants": {"enthalpy_at_298_K_kJ_per_mol": {"ωB97M-V": 265.0, "PBE0-D3(BJ)": 282.7, "r²SCAN-D4": 304.1, "ωB97M(2)": 305.2, "CCSD(T)": 299.5, "ωB97M-V in PySCF": 260.2}, "agreement": "The 6 values agree on its sign. They span 45 kJ/mol, or 17% of ωB97M-V's.", "its_parts_kJ_per_mol": {"ωB97M-V electronic energy": 278.4, "spin–orbit shift": -2.2, "PBE0-D3(BJ) zero-point energy": -10.4, "heating to 298 K": -0.7}, "PBE0-D3(BJ)_entropy_at_298_K_J_per_mol_K": 160, "ωB97M-V_Gibbs_energy_at_1_bar_kJ_per_mol": {"298 K": 217, "500 K": 182, "700 K": 146}, "D3(BJ)_dispersion's_part_of_PBE0's_value_kJ_per_mol": 21.3}, "the_broken_bond_in_PBE0-D3(BJ)": {"ligand": "SMe", "distances_Å": {"Ti–S": 2.283}, "bond_order": 1.05, "relaxed_force_constant_N_per_m": 191, "ligand's_intrinsic_charge_e": -0.27, "ligand's_Bader_charge_e": -0.47, "electronic_energy_to_part_the_unrelaxed_fragments_kJ_per_mol": 333, "their_relaxation_afterwards_kJ_per_mol": {"the rest": -35, "the ligand": -2}}, "ceilings_on_the_rate": {"method": "A rough ceiling, as no path was searched: the equilibrium constant, times the rate at which the two products would rejoin if every collision of hard spheres 5 Å across did so, and at most kT/h. A barrier to rejoining, a change of spin or the need to line up makes the real rate lower, perhaps by powers of ten. It's the forward rate alone, in the high-pressure limit, so a small molecule at a reactor's pressure can be far slower, and a surface far faster. The rates aren't checked against measurements, and an error of 10 kJ/mol changes one 8-fold at 300 °C. The methods share their entropies, whose error can be tenfold too, and isn't in the spread.", "200 °C": {"log10_of_the_rate_per_s": {"ωB97M-V": -10.8, "PBE0-D3(BJ)": -12.7, "r²SCAN-D4": -15.1, "ωB97M(2)": -15.2, "CCSD(T)": -14.6}, "spread_across_methods_in_powers_of_ten": 4.4, "in_ωB97M-V": {"set_by": "the products' parting", "ΔH_kJ_per_mol": 263, "log10_of_the_prefactor_of_exp(−ΔH/RT)_per_s": 18.3}}, "300 °C": {"log10_of_the_rate_per_s": {"ωB97M-V": -5.6, "PBE0-D3(BJ)": -7.2, "r²SCAN-D4": -9.2, "ωB97M(2)": -9.3, "CCSD(T)": -8.8}, "spread_across_methods_in_powers_of_ten": 3.7, "in_ωB97M-V": {"set_by": "the products' parting", "ΔH_kJ_per_mol": 262, "log10_of_the_prefactor_of_exp(−ΔH/RT)_per_s": 18.3}}, "400 °C": {"log10_of_the_rate_per_s": {"ωB97M-V": -2.0, "PBE0-D3(BJ)": -3.3, "r²SCAN-D4": -5.0, "ωB97M(2)": -5.1, "CCSD(T)": -4.7}, "spread_across_methods_in_powers_of_ten": 3.1, "in_ωB97M-V": {"set_by": "the products' parting", "ΔH_kJ_per_mol": 261, "log10_of_the_prefactor_of_exp(−ΔH/RT)_per_s": 18.3}}}, "species": [{"species": "Ti(SMe)4", "name": "tetrakis(methanethiolato)titanium", "formula": "C4H12S4Ti", "spin": "singlet", "starts_relaxed": {"by the learned potential": 32, "by DFT, until clearly higher": 3}, "in_PBE0-D3(BJ)": {"bonds_to_the_centre": [{"ligand": "SMe", "count": 3, "distances_Å": {"Ti–S": 2.263}, "bond_order": 1.11, "relaxed_force_constant_N_per_m": 209, "ligand's_intrinsic_charge_e": -0.23}, {"ligand": "SMe", "count": 1, "distances_Å": {"Ti–S": 2.283}, "bond_order": 1.05, "relaxed_force_constant_N_per_m": 191, "ligand's_intrinsic_charge_e": -0.27}], "angles_degrees": {"S–Ti–S": [104, 107, 108, 110, 111, 116]}, "centre's_charge_e": {"intrinsic": 0.99, "Bader": 1.83}, "dipole_moment_D": 0.85, "highest_filled_level_eV": -6.94, "orbital_gap_eV": 4.52, "zero_point_energy_kJ_per_mol": 409.5, "entropy_at_298_K_J_per_mol_K": 563, "strongest_harmonic_infrared_bands_[cm⁻¹,km/mol]": [[449, 122], [464, 95], [480, 92], [1343, 27], [3068, 36]], "atoms_Å": "Ti 0.000 0.000 0.000; C 2.571 1.617 0.924; S 0.857 1.443 1.518; H 3.176 1.939 1.771; H 2.613 2.365 0.135; H 2.958 0.671 0.550; C -2.371 -1.296 1.798; S -2.245 -0.161 0.380; H -3.379 -1.202 2.199; H -2.200 -2.319 1.472; H -1.651 -1.036 2.570; C -0.671 1.844 -1.973; S 0.615 0.559 -2.101; H -1.469 1.638 -2.682; H -0.223 2.816 -2.166; H -1.127 1.901 -0.971; C 0.287 -2.941 -0.860; S 1.017 -1.956 0.491; H -0.017 -3.902 -0.449; H -0.587 -2.453 -1.294; H 1.032 -3.092 -1.638"}}, {"species": "Ti(SMe)3", "name": "tris(methanethiolato)titanium", "formula": "C3H9S3Ti", "spin": "doublet", "⟨S²⟩_in_ωB97M-V": 0.756, "starts_relaxed": {"by the learned potential": 32, "by DFT, until clearly higher": 3}, "in_PBE0-D3(BJ)": {"bonds_to_the_centre": [{"ligand": "SMe", "count": 1, "distances_Å": {"Ti–S": 2.273}, "bond_order": 1.0, "relaxed_force_constant_N_per_m": 207, "ligand's_intrinsic_charge_e": -0.31}, {"ligand": "SMe", "count": 1, "distances_Å": {"Ti–S": 2.309}, "bond_order": 0.99, "relaxed_force_constant_N_per_m": 179, "ligand's_intrinsic_charge_e": -0.36}, {"ligand": "SMe", "count": 1, "distances_Å": {"Ti–S": 2.261}, "bond_order": 0.97, "relaxed_force_constant_N_per_m": 205, "ligand's_intrinsic_charge_e": -0.3}], "angles_degrees": {"S–Ti–S": [115, 116, 124]}, "centre's_charge_e": {"intrinsic": 0.96, "Bader": 1.62}, "centre's_intrinsic_spin_population": 1.09, "dipole_moment_D": 2.91, "highest_filled_level_eV": -6.0, "orbital_gap_eV": 4.15, "zero_point_energy_kJ_per_mol": 305.8, "entropy_at_298_K_J_per_mol_K": 478, "strongest_harmonic_infrared_bands_[cm⁻¹,km/mol]": [[451, 97], [470, 115], [2757, 29], [2877, 27], [3103, 28]], "atoms_Å": "Ti 0.000 0.000 0.000; C -2.380 1.234 -0.063; S -1.421 1.001 1.465; H -1.930 0.740 -0.950; H -3.372 0.800 0.052; H -2.453 2.291 -0.310; C 2.017 0.152 -2.642; S 0.376 0.767 -2.145; H 2.789 0.580 -2.007; H 2.184 0.460 -3.673; H 2.062 -0.933 -2.581; C 0.523 -2.465 0.440; S 1.692 -1.165 0.944; H -0.401 -2.085 -0.068; H 0.158 -3.018 1.302; H 0.977 -3.140 -0.283"}}, {"species": "SMe", "name": "methanethiyl radical", "formula": "CH3S", "smiles": "C[S]", "spin": "doublet", "⟨S²⟩_in_ωB97M-V": 0.753}], "notes_on_the_results": {"doubts": ["ωB97M-V's reaction energy is 35 kJ/mol below CCSD(T)'s 313 (both electronic), so the main value is unsure."]}, "run_times": ["search over shapes, conformers and spins, with the learned potential OrbMol-v2, 3 runs (5 to 21 atoms): 11 to 184 s each on 4 vCPUs (AMD EPYC, Intel Xeon).", "PBE0-D3(BJ) relaxations and vibrations, in our DFT code, 2 runs (16 to 21 atoms): 893 to 938 s each on 8 vCPUs (AMD EPYC).", "single points in four functionals, with PBE0's charges and bond orders, in our DFT code, 2 runs (16 to 21 atoms): 164 to 211 s each on 8 vCPUs (AMD EPYC).", "PBE0-D3(BJ) relaxations and vibrations, in our DFT code (5 atoms): 32 s on 4 vCPUs (AMD EPYC).", "single points in four functionals, with PBE0's charges and bond orders, in our DFT code (5 atoms): 24 s on 4 vCPUs (AMD EPYC).", "CCSD(T) in a triple-zeta basis, and MP2 in a quadruple-zeta one, in our DFT code (21 atoms): 32 s on one H200.", "CCSD(T) in a triple-zeta basis, and MP2 in a quadruple-zeta one, in our DFT code, in which at least one calculation stopped for want of memory (16 atoms): 229 s on 16 vCPUs (AMD EPYC).", "CCSD(T) in a triple-zeta basis, and MP2 in a quadruple-zeta one, in our DFT code (16 atoms): 1,415 s on 32 vCPUs (AMD EPYC).", "CCSD(T) in a triple-zeta basis, and MP2 in a quadruple-zeta one, in our DFT code (5 atoms): 15 s on 4 vCPUs (AMD EPYC).", "PBE0-D3(BJ) single points of the two unrelaxed fragments, in our DFT code (16 atoms): 22 s on 8 vCPUs (AMD EPYC)."]}